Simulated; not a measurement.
{"reaction": "AgH → Ag + H", "what": "Loss of H from silver monohydride as a radical, in the gas", "about": "Each species is calculated as one uncharged molecule in vacuum, in its lowest form found, whatever its form in a real solid, liquid or vapour. Molecules are chosen to fill series, and some have never been made.", "series": ["Loss of H from MH as a radical, in the gas", "Loss of X from AgX as a radical, in the gas"], "method": {"program": "The DFT code, in Gaussian basis sets, with all electrons and scalar relativity (X2C).", "structures": "Shapes, conformers and spins were searched with the learned potential OrbMol-v2. The lowest few of each spin were then relaxed in PBE0-D3(BJ), which also gave the harmonic vibrations. That used x2c-TZVPPall on C and H, and the energies' basis on other atoms.", "energies": "Single points on those structures, each with a search for lower electronic states, in x2c-TZVPPall (quadruple zeta from K on) with added diffuse functions, and with no counterpoise correction. Open shells are unrestricted, and so is a singlet where that lowers it. Each species has the spin that is lowest in ωB97M-V, which is the main method. ωB97M(2) is a double hybrid. Its second-order term can fail badly for a partly filled d shell, above all in the first row.", "CCSD(T)": "On restricted Hartree–Fock orbitals, in x2c-TZVPPall, plus MP2's change on going to x2c-QZVPPall with added diffuse functions. Hf to Hg instead have cc-pwCVTZ-PP and cc-pwCVQZ-PP, with core potentials. The valence is correlated, with any shells just under it, and the rest is frozen. It isn't extrapolated to a complete basis.", "thermal_terms": "An ideal gas at 1 bar, of rigid rotors with PBE0-D3(BJ)'s unscaled harmonic vibrations. The entropy of modes under about 100 cm⁻¹ is damped by Grimme's formula. Only one conformer counts, so entropies and free energies of floppy molecules are rough. All the methods share these terms, and the spin–orbit shift.", "charges_and_bond_orders": "Intrinsic charges and spin populations come from the DFT code's own form of intrinsic atomic orbitals, and bond orders are Wiberg–Mayer indices in similar orbitals.", "spin_orbit_coupling": "Its shift is that of self-consistent two-component PBE0, in a triple-zeta basis with spin–orbit core potentials on heavy atoms. A light degenerate radical has its first-order lowering instead, and a free F, Cl or Br atom has its hydride's shift plus that lowering (an atom's from the DFT code's built-in PBE atom)."}, "check_against_measurements": "This reaction counts as unchecked, as the check had too few cases like it. On 30 measured transition metals' bond enthalpies (nearly all to F, Cl or methyl, and none of them to Zr or Hf), ωB97M-V is off by a mean of 18 kJ/mol (4.8%), and passes the marks that were set beforehand.", "check_of_the_search": "Of 139 random reactions that were searched again, with 2.5 times the effort and other random starts, 0 of 263 species and 2 of 32 saddles came out over 4 kJ/mol lower. The largest fall in a barrier was 41 kJ/mol (13%). The reaction enthalpies moved by a mean of 0.1 kJ/mol (0.04%). That leaves out 1 whose repeat hadn't ended.", "products_less_reactants": {"enthalpy_at_298_K_kJ_per_mol": {"ωB97M-V": 234.6, "PBE0-D3(BJ)": 214.6, "r²SCAN-D4": 231.3, "ωB97M(2)": 224.3, "CCSD(T)": 229.2}, "agreement": "The 5 values agree on its sign. They span 20 kJ/mol, or 9% of ωB97M-V's.", "its_parts_kJ_per_mol": {"ωB97M-V electronic energy": 241.2, "spin–orbit shift": 0.3, "PBE0-D3(BJ) zero-point energy": -10.5, "heating to 298 K": 3.7}, "PBE0-D3(BJ)_entropy_at_298_K_J_per_mol_K": 83, "ωB97M-V_Gibbs_energy_at_1_bar_kJ_per_mol": {"298 K": 210, "500 K": 192, "700 K": 174}, "D3(BJ)_dispersion's_part_of_PBE0's_value_kJ_per_mol": 0.9}, "the_broken_bond_in_PBE0-D3(BJ)": {"ligand": "H", "distances_Å": {"Ag–H": 1.624}, "bond_order": 0.94, "relaxed_force_constant_N_per_m": 182, "ligand's_intrinsic_charge_e": -0.25, "ligand's_Bader_charge_e": -0.18, "electronic_energy_to_part_the_unrelaxed_fragments_kJ_per_mol": 221, "their_relaxation_afterwards_kJ_per_mol": {"the rest": 0, "the ligand": 0}}, "ceilings_on_the_rate": {"method": "A rough ceiling, as no path was searched: the equilibrium constant, times the rate at which the two products would rejoin if every collision of hard spheres 5 Å across did so, and at most kT/h. A barrier to rejoining, a change of spin or the need to line up makes the real rate lower, perhaps by powers of ten. It's the forward rate alone, in the high-pressure limit, so a small molecule at a reactor's pressure can be far slower, and a surface far faster. The rates aren't checked against measurements, and an error of 10 kJ/mol changes one 8-fold at 300 °C. The methods share their entropies, whose error can be tenfold too, and isn't in the spread.", "200 °C": {"log10_of_the_rate_per_s": {"ωB97M-V": -10.9, "PBE0-D3(BJ)": -8.7, "r²SCAN-D4": -10.6, "ωB97M(2)": -9.8, "CCSD(T)": -10.3}, "spread_across_methods_in_powers_of_ten": 2.2, "in_ωB97M-V": {"set_by": "the products' parting", "ΔH_kJ_per_mol": 237, "log10_of_the_prefactor_of_exp(−ΔH/RT)_per_s": 15.2}}, "300 °C": {"log10_of_the_rate_per_s": {"ωB97M-V": -6.4, "PBE0-D3(BJ)": -4.6, "r²SCAN-D4": -6.1, "ωB97M(2)": -5.4, "CCSD(T)": -5.9}, "spread_across_methods_in_powers_of_ten": 1.8, "in_ωB97M-V": {"set_by": "the products' parting", "ΔH_kJ_per_mol": 238, "log10_of_the_prefactor_of_exp(−ΔH/RT)_per_s": 15.3}}, "400 °C": {"log10_of_the_rate_per_s": {"ωB97M-V": -3.2, "PBE0-D3(BJ)": -1.7, "r²SCAN-D4": -2.9, "ωB97M(2)": -2.4, "CCSD(T)": -2.8}, "spread_across_methods_in_powers_of_ten": 1.6, "in_ωB97M-V": {"set_by": "the products' parting", "ΔH_kJ_per_mol": 239, "log10_of_the_prefactor_of_exp(−ΔH/RT)_per_s": 15.3}}}, "species": [{"species": "AgH", "name": "silver monohydride", "formula": "HAg", "spin": "singlet", "spins_tried": ["singlet", "triplet"], "starts_relaxed": {"by the learned potential": 14, "by DFT, until clearly higher": 2}, "in_PBE0-D3(BJ)": {"bonds_to_the_centre": [{"ligand": "H", "count": 1, "distances_Å": {"Ag–H": 1.624}, "bond_order": 0.94, "relaxed_force_constant_N_per_m": 182, "ligand's_intrinsic_charge_e": -0.25}], "centre's_charge_e": {"intrinsic": 0.25, "Bader": 0.18}, "dipole_moment_D": 2.9, "highest_filled_level_eV": -6.82, "orbital_gap_eV": 4.75, "zero_point_energy_kJ_per_mol": 10.5, "entropy_at_298_K_J_per_mol_K": 205, "strongest_harmonic_infrared_bands_[cm⁻¹,km/mol]": [[1761, 68]], "atoms_Å": "Ag 0.000 0.000 0.000; H -0.021 0.575 1.519"}}, {"species": "Ag", "name": "silver atom", "formula": "Ag", "spin": "doublet", "⟨S²⟩_in_ωB97M-V": 0.75, "in_PBE0-D3(BJ)": {"centre's_intrinsic_spin_population": 1.0, "dipole_moment_D": 0.0, "highest_filled_level_eV": -5.29, "orbital_gap_eV": 2.48, "zero_point_energy_kJ_per_mol": 0.0, "entropy_at_298_K_J_per_mol_K": 173, "atoms_Å": "Ag 0.000 0.000 0.000"}}, {"species": "H", "name": "hydrogen atom", "formula": "H", "smiles": "[H]", "spin": "doublet", "⟨S²⟩_in_ωB97M-V": 0.75}], "run_times": ["search over shapes, conformers and spins, with the learned potential OrbMol-v2 (2 atoms): 11 s on 4 vCPUs (AMD EPYC).", "PBE0-D3(BJ) relaxations and vibrations, in the DFT code, 3 runs (1 to 2 atoms): 4 to 31 s each on 4 vCPUs (AMD EPYC, Intel Xeon).", "single points in four functionals, with PBE0's charges and bond orders, in the DFT code, 3 runs (1 to 2 atoms): 7 to 37 s each on 4 vCPUs (AMD EPYC, Intel Xeon).", "PBE0 single points without and with spin–orbit coupling, in the DFT code, 3 runs (1 to 2 atoms): 3 to 5 s each on 4 vCPUs (AMD EPYC).", "CCSD(T) in a triple-zeta basis, and MP2 in a quadruple-zeta one, in the DFT code, 3 runs (1 to 2 atoms): 2 to 6 s each on 4 vCPUs (AMD EPYC).", "PBE0-D3(BJ) single points of the two unrelaxed fragments, in the DFT code (1 atoms): 8 s on 4 vCPUs (AMD EPYC)."]}